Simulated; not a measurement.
{"formula": "Y6BiP2S3", "space_group": "C2/m", "property": "plasma frequency and Fermi velocity", "method": {"name": "r²SCAN", "program": "The DFT code and BoltzTraP2 26.3.1", "known_error": "In our tests on 28 metals, its plasma frequencies missed the measured ones by 13% in the median and were mostly too high, most of all in the magnets Fe and FeSn, at 1.7 and 2.6 times the measured."}, "notes": ["BoltzTraP2 interpolated the bands from 12178 irreducible k-points. The sums over the Fermi surface are at 300 K, without spin–orbit coupling. The plasma frequency is Drude's, unscreened. All electrons are taken to have one mean free path λ, which isn't calculated. Correlations that make electrons heavier are left out."], "values": {"plasma_frequency_eV": 3.56, "rms_fermi_velocity_1e5_m_per_s": 5.99, "resistivity_times_mean_free_path_1e-16_ohm_m2": 24.4, "lowest_plasma_frequency_eV": 2.71, "highest_plasma_frequency_eV": 4.16, "resistivity_times_mean_free_path_along_best_axis_1e-16_ohm_m2": 18.7, "resistivity_times_mean_free_path_along_worst_axis_1e-16_ohm_m2": 38.8}, "structure": {"cell": {"a": 17.594, "b": 4.038, "c": 8.13, "beta": 102.69}, "sites": [["Y", "4i", 0.17, 0, 0.5786], ["Y", "4i", 0.175, 0, 0.1014], ["Y", "4i", 0.4954, 0, 0.7253], ["Bi", "2a", 0, 0, 0], ["P", "4i", 0.3319, 0, 0.6632], ["S", "2c", 0, 0, 0.5], ["S", "4i", 0.3355, 0, 0.1664]], "relaxed_in": "r²SCAN", "starting_structure": "a calculated one from the Alexandria database"}, "ground_state": {"method": "r²SCAN", "program": "dft", "energy_above_hull_meV_per_atom": 67, "magnetic_order": "none"}, "notes_on_the_results": {"notes": ["The plasma frequency is 4.16 eV at 2° from a, 3.65 along b and 2.71 at 2° from the normal to the ab plane, with a root mean square of 3.56. On their own k-mesh, these sums have 0.32 states per eV and atom at the Fermi level.", "The resistivity times λ is 18.7 × 10⁻¹⁶ Ω m² along a, 23.0 along b and 38.8 normal to the ab plane, with a harmonic mean of 24.4."]}, "run_times": {"this_property": ["r²SCAN single point with band energies, 19 runs (12 atoms, 160 k-points): from 11 s (bands at 82 k-points) to 64 s (bands at 1,740 k-points) on 16 vCPUs (AMD EPYC), summing to 12 min.", "BoltzTraP2, band interpolation and Boltzmann transport, 4 runs (12 atoms, 5 bands): from 5 s (82 irreducible k-points) to 10 s (1,453 irreducible k-points) on 4 vCPUs (AMD EPYC), summing to 26 s.", "BoltzTraP2, band interpolation and Boltzmann transport, 2 runs (12 atoms, 5 bands): 48 s (4,483 irreducible k-points) and 7.2 min (12,178 irreducible k-points) on 32 vCPUs.", "Together these used 7.5 vCPU-hours."]}}